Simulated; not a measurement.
{"formula": "RuCuZn3", "space_group": "Cmcm", "property": "Mössbauer parameters", "of": {"nucleus": "99Ru"}, "method": {"name": "r²SCAN", "program": "dft", "known_error": "In our tests its isomer shifts missed 11 measured ones by 0.06 mm/s on average, of a range of 1.9."}, "notes": ["The parameters are for atoms at rest. Velocities are for the γ ray of 89.4 keV. The coupling is eQVzz, for the excited level's tabulated quadrupole moment Q of +231 mb (Stone, IAEA, INDC(NDS)-0833, 2021).", "The isomer shift is against Ru metal, from the density at the nucleus by a straight line that is fitted to the measured shifts of 11 sites. Four of those are complex ions, which we calculated in salts of our own choice. We haven't compared this nucleus's calculated couplings with measured ones."], "caution": "Some of these results are doubtful; see the notes after them.", "structure": {"cell": {"a": 4.145, "b": 15.31, "c": 4.141}, "sites": [["Ru", "4c", 0, 0.151, 0.25], ["Cu", "4c", 0, 0.3458, 0.25], ["Zn", "4c", 0, 0.5572, 0.25], ["Zn", "4c", 0, 0.7506, 0.25], ["Zn", "4c", 0, 0.9497, 0.25]], "relaxed_in": "r²SCAN", "starting_structure": "a calculated one from the Alexandria database"}, "values": {"sites": {"Ru": {"isomer_shift_mm_per_s": -0.6, "quadrupole_coupling_mm_per_s": 0.01}}}, "ground_state": {"method": "r²SCAN", "program": "dft", "energy_above_hull_meV_per_atom": 88, "magnetic_order": "none"}, "notes_on_the_results": {"notes": ["At Ru, a coarser mesh of k-points changes the quadrupole coupling by 0.01 mm/s.", "So its gradient, in 10²¹ V/m², isn't given as a value: Vzz = +0.102 along a and η = 0.34.", "By Löwdin's projections, Ru's d orbitals hold 8.12 electrons, and dxy + dx²−y² − (dxz + dyz)/2 − dz² is −0.01, with z along the axis of Vzz. These counts move charge from anions to cations, so they compare only between sites with like neighbours, and to about 0.03 electron. A positive imbalance makes Vzz more positive, but uneven p orbitals, which aren't counted, often outweigh it."]}, "run_times": {"this_property": ["r²SCAN single point with electric field gradients, 2 runs (10 atoms): 31 s (1,500 k-points) and 57 s (2,940 k-points) on 16 vCPUs (Intel Xeon).", "r²SCAN single point (10 atoms, 672 k-points): 98 s on 4 vCPUs (Intel Xeon).", "Together these used 30 vCPU-minutes."]}}